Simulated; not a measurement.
{"formula": "Ba2Ag3AuSb4", "space_group": "P-4m2", "property": "optical response and colour of a metal", "method": {"name": "r²SCAN+rVV10", "program": "dft", "known_error": "In our tests on 21 metals, its reflectance near 633 nm missed the measured one by 4 percentage points in the median, but by 19 to 28 in copper, TiN and AuAl₂, and in an earlier test by 38 in VN."}, "notes": ["The spectrum is that of independent particles, without local fields or spin–orbit coupling. The free electrons' damping isn't calculated, but taken as 0.1 eV. The transitions between bands are smeared by 0.1 eV, and their lifetimes, which would smooth peaks and dips, are left out.", "A reflectance is a flat surface's at normal incidence, and the colour is that of its mirror reflection in daylight. They and ε are means over polarisations. The film is free-standing and has that mean ε, and the sunlight is AM1.5G. The sphere is far smaller than the wavelength, and a value for a range is a mean over photon energy. The dip is the lowest clear local minimum from 390 to 750 nm, and its place is only rough.", "r²SCAN+rVV10 puts the filled d bands of Ag too high, so any transitions from them begin too low, in a true metal by some tenths of an eV.", "The lowest plasmon is taken as the first energy at which ε₁ rises through zero with an ε₂ under 2, or under 5 if that zero is sharp. The strongest peak of energy loss can lie far higher. Over 8 eV ε₁ often grazes zero, so the plasmon can be many eV wide, and another zero could have counted. Its energy hasn't been tested against measurement."], "structure": {"cell": {"a": 4.845, "c": 11.359}, "sites": [["Ba", "2g", 0, 0.5, 0.2411], ["Ag", "1a", 0, 0, 0], ["Ag", "2g", 0, 0.5, 0.6318], ["Au", "1b", 0.5, 0.5, 0], ["Sb", "1c", 0.5, 0.5, 0.5], ["Sb", "1d", 0, 0, 0.5], ["Sb", "2g", 0, 0.5, 0.8713]], "relaxed_in": "r²SCAN+rVV10", "starting_structure": "a calculated one from the Alexandria database"}, "values": {"unscreened_plasma_energy_of_free_electrons_eV": 4.23, "least_unscreened_plasma_energy_over_polarisations_eV": 2.15, "polarisation_of_plasmon_and_onset": "across c", "lowest_plasmon_eV": 11.36, "interband_onset_eV": null, "reflectance_percent": {"450 nm": 51, "550 nm": 44, "633 nm": 37, "650 nm": 36}, "permittivity_at_633_nm": {"ε1": 8.8, "ε2": 10}, "dip_in_reflectance": {"wavelength_nm": 690, "reflectance_percent": 35}, "interband_ε2": {"0.5 eV": 42, "0.75 eV": 24, "1 eV": 9.4, "1.25 eV": 5.5, "1.5 eV": 5.6, "2 eV": 11, "3 eV": 12, "5 eV": 7.4}, "colour_CIELAB": {"L*": 72, "a*": -3, "b*": -8, "C*": 8}, "sunlight_absorbed_by_an_opaque_piece_percent": 49, "daylight_through_a_10_nm_film_percent": 30, "width_of_hyperbolic_range_eV": 0.26, "absorption_of_a_small_sphere_in_water_um2_per_um3": {"400 to 700 nm": 14, "700 to 1350 nm": 10}, "mean_interband_ε2_from_800_to_2500_nm": 14}, "ground_state": {"method": "r²SCAN+rVV10", "program": "dft", "energy_above_hull_meV_per_atom": 24, "magnetic_order": "none"}, "notes_on_the_results": {"notes": ["The free electrons' plasma energy is 4.23 eV (5.0 across c and 2.1 along c). The plasmon is given for light polarised across c, where the crystal conducts best. That polarisation's ε₁ first rises through zero at 1.63 eV, but with an ε₂ of 7.4 that is too damped to count as a plasmon. The lowest zero that is sharp, or has little loss, is the plasmon at 11.36 eV.", "Up to 8 eV, the mean ε₂ of the transitions between bands has a local peak of 18 at 2.6 eV. For light polarised across c, the ε₂ of the transitions between bands is already over 1 at 0.3 eV, the lowest energy that is looked at, so no onset is given. A clear window, in which it stays under 1 just above the plasmon, is looked for only where the plasmon lies under 5 eV.", "At 633 nm, depending on the polarisation, it reflects 35% across c and 42% along c, a contrast of 7 points.", "Between 0.5 and 5 eV, a small sphere of it in water absorbs with its most prominent peak at 1.48 eV, where its cross-section for each volume is 17 μm² per μm³ and ε is −3.5 + 6.6i for the polarisation that absorbs most. By 5 eV that cross-section has risen further, to 70. The sphere's plasmon needs ε₁ near −3.5 and a small ε₂.", "From 1.12 eV to 1.38 eV the crystal is hyperbolic: ε₁ is negative for one polarisation and positive for another, and in both larger in size than ε₂. The loss matters least at 1.18 eV, where ε is −16 + 9.1i across c and 5.4 + 3.1i along c. Its lower end is set by the positive ε₁, and just beyond it ε is 3.3 + 3.5i along c. Its upper end is set by the negative ε₁, and just beyond it ε is −6.7 + 6.8i across c."]}, "run_times": {"this_property": ["r²SCAN+rVV10 single point with independent-particle optics (10 atoms, 256 k-points, 128-point k-mesh for the optics, 164 bands, k·p interpolation between the k-points): 2.5 min on 4 vCPUs (AMD EPYC)."]}}